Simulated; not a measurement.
{"formula": "Mg2HgCdSe4", "space_group": "I-42m", "property": "point defect", "of": {"defect": "Li on Hg's site"}, "method": {"name": "DD-RSH-CAM supercell at one k-point, with the atoms held where r²SCAN+rVV10 left them after a search in PBEsol, and corrected for its size", "program": "VASP 6.6.1, with our DFT code for the band gap and the permittivities, and pydefect 0.10.1 for the correction", "known_error": "Four deep acceptors' levels were 0.4 to 1.2 eV deeper than measured."}, "notes": ["Charges from +1 to −1 were calculated, in a supercell of 48 atoms whose images lie 11.3 Å apart. There, at one mean-value k-point, away from Γ, VASP relaxed ten defect structures with PBEsol, and then, with r²SCAN+rVV10, the best at each charge that the defect held. A relaxation stops, often at its first step in the second functional, once it is predicted to gain under 4 meV more in the first or 8 meV in the second, and that gain is counted. One that runs out of steps may have up to 50 meV left. The size correction (after Kumagai and Oba) uses a static permittivity of 9.5 to 10.3 by axis.", "This Li has no valence electron left to give once the defect's charge is −1, so at +1 the further holes are on the host's atoms. Only the nearest neighbours are listed, so longer bonds may be left out.", "The remaining notes are on the crystal's structure and ground state.", "The gap in r²SCAN+rVV10 is typically 20 to 30% too narrow, by our tests.", "With spin–orbit coupling a gap in r²SCAN+rVV10 is usually too narrow, so it needn't be nearer the real one than the gap without."], "caution": "Some of these results are doubtful; see the notes after them.", "values": {"host_band_gap_eV": 2.58, "stable_charges": [1, -1], "further_charges_may_be_stable": true, "transition_levels": [{"charges": "+1/-1", "above_valence_band_eV": 0.64, "below_conduction_band_eV": 1.94}]}, "structure": {"cell": {"a": 6.047, "c": 11.946}, "sites": [["Mg", "4d", 0, 0.5, 0.25], ["Hg", "2a", 0, 0, 0], ["Cd", "2b", 0, 0, 0.5], ["Se", "8i", 0.2481, 0.2481, 0.3686]], "relaxed_in": "r²SCAN+rVV10", "starting_structure": "a calculated one from the Alexandria database"}, "ground_state": {"method": "r²SCAN+rVV10", "program": "our DFT code", "energy_above_hull_meV_per_atom": 26, "magnetic_order": "none"}, "notes_on_the_results": {"notes": ["VASP then ran DD-RSH-CAM on three of the defect's structures and on the perfect cell, with the atoms held. Those are the states that were stable in r²SCAN or might become so, and the hybrid hasn't tested any other charge. The valence-band top is the perfect cell's highest level, moved by r²SCAN's step from its k-point to the true top, and the gap of 2.6 eV is DD-RSH-CAM's by our DFT code. These values leave out spin–orbit coupling, which narrows the ground state's gap by 0.11 eV. DD-RSH-CAM's share of exact exchange falls from 100% at short range to 17% at long range, which is the inverse of the crystal's electronic permittivity, and is half way between at 0.4 Å.", "As the Fermi level rises through the gap, the defect's charge goes from +1 to −1. (+1/−1) lies 0.64 eV above the valence-band top and 1.94 eV below the conduction-band bottom. It takes more than one electron at once (negative U), and there the charge 0 lies 0.26 eV higher.", "Counting from the valence-band top, the study from r²SCAN+rVV10's energies, in HSE06's gap of 2.0 eV, has (0/−1) at 0.38 eV. That puts (0/−1) 1.60 eV below HSE06's conduction-band bottom. That study's energy at a charge of 0 isn't plain r²SCAN's, whose self-interaction tends to spread a carrier. The trapped hole's energy is taken from its orbital, as calculated in the same structure without that carrier.", "At a charge of −1, it has 4 Se at 2.55 Å, where Hg had 4 Se at 2.67 Å. At a charge of +1, it has 4 Se at 2.43 to 2.58 Å, where Hg had 4 Se at 2.67 Å, and lies 0.5 Å off the site, and 2 Se atoms have moved 0.9 to 1.0 Å off their sites, and two Se have formed a bond of 2.43 Å.", "With self-interaction taken out, the study in r²SCAN traps a hole 0.38 eV from the valence-band top, at a charge of 0. Methods can differ by half an eV or more on such a carrier, even on one structure.", "No starting structure put a second hole into the first one's distortion, so a state with two may lie lower than any here, which would deepen its level or add one."]}, "run_times": {"this_property": ["Our DFT code, r²SCAN DFPT permittivity and Born charges with their ground state (8 atoms, 75 k-points, 7×7×7 k-mesh for the density and further k-points of its own for the field's response): 2.1 min on 4 vCPUs (Intel Xeon 6975P-C).", "Our DFT code, RPA@r²SCAN dielectric matrix at one q-point with its ground state (8 atoms, 4 k-points, 911 empty bands, 150 eV screening cutoff): 22 s on 16 vCPUs (AMD EPYC).", "Our DFT code, DD-RSH-CAM single point (8 atoms, 75 k-points): 65 s on 16 vCPUs (AMD EPYC).", "Our DFT code, DD-RSH-CAM's screened stand-in single point with band energies (8 atoms, 75 k-points, bands at 1 k-point): 64 s on 16 vCPUs (AMD EPYC).", "Our DFT code, r²SCAN single point, 2 runs (8 atoms): 9 s (75 k-points) and 14 s (200 k-points) on 4 vCPUs (AMD EPYC).", "Our DFT code, r²SCAN single point with band energies, 2 runs (8 atoms, 75 k-points): 8 s (bands at 3 k-points) and 26 s (bands at 49 k-points) on 4 vCPUs (AMD EPYC).", "Our DFT code, HSE06 single point with band energies (8 atoms, 75 k-points, bands at 1 k-point): 48 s on 16 vCPUs (AMD EPYC).", "Our DFT code, r²SCAN single point with band energies (8 atoms, 5×5×5 k-mesh, bands at 4 k-points): 7 s on 4 vCPUs (Intel Xeon 6975P-C).", "Our DFT code, r²SCAN DFPT Γ-point phonons, permittivity and Born charges with their ground state (8 atoms, 75 k-points, 7×7×7 k-mesh for the density and further k-points of its own for the field's response): 2.9 min on 4 vCPUs (Intel Xeon Platinum 8488C).", "pydefect, finite-size charge corrections, 15 runs: 1 to 3 s each on 4 vCPUs (AMD EPYC), summing to 33 s.", "Its runs, timed or not, include those on the perfect crystal, and the semilocal search for the defect's structures."]}}